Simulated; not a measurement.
{"capacitor": "A film of wurtzite Al₀.₇₅Sc₀.₂₅N (0001), 8 cation planes thick, at the polar bulk's lattice, between V(110) electrodes", "model": "It's a periodic stack at 0 K, which starts as one domain with abrupt, coherent interfaces, though the search may move their outermost anions. One slab of the electrode joins the film's top to the next image's bottom, which shorts the capacitor. The cell's area is 71.8 Å², each plane has 8 of the film's cations, and the electrodes are strained onto it. The alloy is one ordered arrangement, with the same composition in every layer, and its rarer cations in zigzag chains of neighbours across the film, so its gap can differ from a random alloy's. Unless a change is named, the film starts stoichiometric, in whole bilayers. Polarisation is counted from the flat, layered form's, so it points to the metal-polar face.", "method": "Plane-wave PAW DFT in VASP 6.6.1 at 520 eV, with 3 irreducible k-points, Gaussian smearing of 0.15 eV and no spin. For each face the learned potential PET-MAD proposed structures, from a basin-hopping search of the registry and the outermost atoms' places, at one orientation of the electrode. Where it found several low ones, they were ranked by three DFT steps each, in a film of 6 cation planes whose middle was held as in the bulk. The whole stack's atoms and its third cell vector were then relaxed in r²SCAN+rVV10, with PET-MAD proposing the steps. Every other method is a single point on that structure. A barrier is the distance from the Fermi level to the film's band edge, extrapolated to its outermost cations along the straight line of the electrostatic potential at its middle's atoms, whose slope is the field. In a polar (001) fluorite that line is fitted with a tail from each face, which falls to 31% a plane, so its field is the one that the middle would have without the faces' distortions. r²SCAN+rVV10's edges are those of a crystal that repeats the film's middle, on a Γ-centred mesh and without spin–orbit coupling. Each other method's edges are those, moved by its difference from r²SCAN+rVV10 in the bulk. r²SCAN+rVV10, PBEsol, LDA and RPBE, whose gaps are too small, are each self-consistent in the whole stack. The values with HSE06's edges keep r²SCAN+rVV10's potential and Fermi level in the stack. The polarisation is the Berry phase of the crystal that repeats the middle, and the displacement field adds the electrons' response to the film's field, by PBEsol's optical permittivity. A layer's offset is null where it lacks a fifth or more of the bulk's anions. A contact is a pair within 1.2 times the sum of its covalent radii, and isn't a bond where anions lie between two metals.", "known_errors": "These ideal interfaces miss our marks against measured ones, which are rough, oxidised and full of defects. Our 52 barriers with HSE06's edges are a mean of 0.6 eV (28%) off, counting three that we couldn't calculate as wholly wrong, and their changes between electrodes 0.47 eV (94%), with 71% of signs right. In GaN the Fermi level always came out too near the valence band, by up to 1.2 eV. In our own tests, HSE06 in the whole stack differed from its edges alone by a mean of 0.15 eV, and by up to 0.7 (25%). An electrode twice as thick moved two stacks' barriers by up to 0.07 eV (3%), and Quantum ESPRESSO matched VASP's PBEsol barriers to a mean of 0.01 eV (under 1%). The barriers' changes on switching also miss our mark. Eight are a mean of 0.7 eV (130%) from measured ones, which is worse than guessing no change. SrRuO₃'s screening length on BaTiO₃ is 2.1 and 3.4 times two measured ones. An electrode twice as thick moved two stacks' changes by 0.05 eV (14 and 10%). Faces of nearly the same energy can have very different barriers, and the search can miss a lower one. Between HfO₂, Hf₀.₅Zr₀.₅O₂ and ZrO₂ on one electrode, beyond the usual shift between those films, 30% of the barriers differed by over 0.25 eV (14% of their mean), and the worst by 2.5 eV, which can reverse the change on switching. So such a difference may come from the face that was found, and not from the film or electrode.", "numerical_checks": "The relaxation took 8 DFT points, and left a largest force of 0.026 eV/Å. A single point with spin ended with moments of up to 1.02 µB, on V, and an energy 0.153 eV a cell lower. A finer k-mesh moves PBEsol's barriers by up to 0.006 eV (0.2% of its gap), and the voltage across the film from 0.511 to 0.505 V (by 1%). Spin moves r²SCAN+rVV10's barriers by up to 0.008 eV (0.2% of its gap), and the voltage across the film from 0.601 to 0.594 V (by 1%).", "doubts": ["The electrode is strained by up to 5.3%.", "Some of these results are doubtful; see the notes after them."], "the_film's_bulk": {"lattice": "stress-free", "atoms_in_its_cell": 16, "that_cell's_r²SCAN+rVV10_edges_A": [6.427, 6.459, 4.997], "angles_deg": [90.0, 90.0, 120.2], "gaps_eV": {"r²SCAN+rVV10": 4.12, "PBEsol": 3.58, "LDA": 3.53, "RPBE": 3.74, "TASK": 4.78, "HSE06": 5.05}, "the_polar_phase's_r²SCAN+rVV10_polarisation_across_the_film_uC_per_cm2": 117.3, "its_PBEsol_optical_permittivity": 5.38}, "the_electrodes": {"crystal": "bcc V", "face": "V(110)", "r²SCAN+rVV10_bulk_a_b_c_A": [2.979, 2.979, 2.979], "principal_strains_to_fit_the_film_percent": [5.3, -1.3], "atomic_planes": 5, "atoms_in_its_first_plane": {"V": 11}}, "on_switching": {"about": "The downward state is the upward one inverted. Each polarity has its own lowest interfaces, so these include any change in their bonding or registry, which a real electrode may not follow. The effective screening length is ε₀ times the barrier's change over the displacement field's, and is negative where that bonding outweighs the imperfect screening.", "either_electrode": {"electron_barrier_with_the_polarisation_pointing_away_less_towards_it_eV": {"r²SCAN+rVV10": -0.6, "PBEsol": -0.51, "LDA": -0.5, "RPBE": -0.54, "the_methods_agree_in_sign": "yes", "PBEsol_on_a_finer_k-mesh": -0.51, "r²SCAN+rVV10_with_spin": -0.59}, "r²SCAN+rVV10_effective_screening_length_A": -0.022}}, "polarised_upwards": {"outcome": "It stays polar, with 102% of the bulk's polarisation across its middle.", "between_the_outermost_cation_planes_A": 17.63, "barriers_at_the_bottom_and_top_eV": {"HSE06's edges on r²SCAN+rVV10's line-up": {"for_electrons": [1.47, 2.08], "for_holes": [3.62, 3.02]}, "r²SCAN+rVV10": {"for_electrons": [1.14, 1.74], "for_holes": [3.03, 2.43]}, "PBEsol": {"for_electrons": [0.93, 1.44], "for_holes": [2.7, 2.19]}, "LDA": {"for_electrons": [0.88, 1.38], "for_holes": [2.7, 2.2]}, "RPBE": {"for_electrons": [1.03, 1.57], "for_holes": [2.75, 2.22]}, "PBEsol_on_a_finer_k-mesh": {"for_electrons": [0.93, 1.44], "for_holes": [2.7, 2.2]}, "r²SCAN+rVV10_with_spin": {"for_electrons": [1.15, 1.74], "for_holes": [3.02, 2.43]}}, "upward_field_in_the_film_MV_per_cm": {"r²SCAN+rVV10": 3.4, "PBEsol": 2.9, "LDA": 2.8, "RPBE": 3.1}, "r²SCAN+rVV10_in_the_middle": {"upward_polarisation_of_its_structure_at_no_field_uC_per_cm2": 119.9, "upward_displacement_field_uC_per_cm2": 121.5, "strain_across_the_film_percent": 0.4}, "r²SCAN+rVV10_cation_planes_from_the_bottom": {"height_A": [0.0, 2.52, 5.02, 7.53, 10.04, 12.55, 15.07, 17.63], "cations'_offset_above_their_layer's_anions_A": [1.17, 0.56, 0.56, 0.56, 0.57, 0.57, 0.57, -0.07], "that_offset_in_the_bulk_A": [0.55, 0.55, 0.55, 0.55, 0.55, 0.55, 0.55, 0.55], "states_at_the_Fermi_level_per_eV_and_cation": [0.053, 0.0041, 0.00056, 9.7e-05, 0.00026, 0.0027, 0.015, 0.061], "cations'_mean_Bader_charge_e": [1.74, 2.26, 2.26, 2.26, 2.27, 2.26, 2.12, 1.41]}, "r²SCAN+rVV10_interfaces": {"bottom": {"outermost_cations_to_the_electrode's_first_plane_A": 2.3, "that_plane's_buckling_A": 0.5, "outermost_non-metals'_heights_beyond_those_cations_A": {"N": [0.2, 0.34, 0.64, 0.67, 0.75, 1.17, 2.24, 3.3]}, "contacts_from_the_film_to_the_electrode": [{"pair": "N–V", "per_nm2": 34.8, "shortest_and_mean_A": [1.85, 2.08]}, {"pair": "Al–V", "per_nm2": 25.1, "shortest_and_mean_A": [2.48, 2.82]}, {"pair": "Sc–V", "per_nm2": 13.9, "shortest_and_mean_A": [2.59, 3.19]}], "this_face_has_reacted": "The electrode took 3 of the film's N in each cell, against 8 of its cations in a plane.", "Bader_charge_of_the_electrode's_nearer_half_e_per_nm2": 8.81, "outermost_non-metals'_mean_Bader_charges_e": {"N": -1.99}, "search": "PET-MAD relaxed 192 structures, and DFT tried 4. In J/m² over the chosen one they had 0.00, 0.05, 0.11, 0.14 in r²SCAN+rVV10, roughly, and 0.00, 0.07, 0.12, 0.13 on PET-MAD."}, "top": {"outermost_cations_to_the_electrode's_first_plane_A": 2.34, "that_plane's_buckling_A": 0.66, "outermost_non-metals'_heights_beyond_those_cations_A": {"N": [-0.73, -0.7, -0.65, -0.63, -0.52, -0.46, 2.07, 2.18]}, "contacts_from_the_film_to_the_electrode": [{"pair": "N–V", "per_nm2": 15.3, "shortest_and_mean_A": [1.94, 2.06]}, {"pair": "Al–V", "per_nm2": 26.5, "shortest_and_mean_A": [2.62, 2.82]}, {"pair": "Sc–V", "per_nm2": 13.9, "shortest_and_mean_A": [2.75, 3.26]}], "this_face_has_reacted": "The electrode took 2 of the film's N in each cell, against 8 of its cations in a plane.", "Bader_charge_of_the_electrode's_nearer_half_e_per_nm2": 3.85, "outermost_non-metals'_mean_Bader_charges_e": {"N": -2.13}, "search": "PET-MAD relaxed 192 structures, and DFT tried 4. In J/m² over the chosen one they had 0.00, 0.01, 0.07, 0.11 in r²SCAN+rVV10, roughly, and 0.00, 0.01, 0.02, 0.06 on PET-MAD."}}, "r²SCAN+rVV10_structure": {"formula": "Sc16N64Al48V55", "cell_A": [[6.427, 0.0, 0.0], [-0.065, 11.169, 0.0], [0.27, -4.125, 30.571]], "only_these_atoms_are_printed": "those from 0.7 Å inside the outermost cations' planes to 3.7 Å outside", "atoms_x_y_z_A": "N 0.15 4.73 -3.30; V 2.51 10.04 -2.53; V 0.21 10.72 -2.48; V 4.76 9.12 -2.41; V 1.78 1.72 -2.39; V 5.21 5.86 -2.34; V 0.56 7.92 -2.27; N 3.33 5.50 -2.24; V 4.51 1.06 -2.24; V 6.04 3.11 -2.24; V 3.54 3.56 -2.18; V 2.90 7.40 -2.16; V 1.41 5.20 -2.03; N 1.86 0.21 -1.17; N 6.36 9.27 -0.75; N 3.30 9.10 -0.67; N 1.57 6.77 -0.64; N 4.65 0.81 -0.34; Al 1.51 3.18 -0.20; N 4.99 6.59 -0.20; Al 4.66 2.68 -0.01; Sc 3.27 5.53 -0.01; Al 3.18 10.91 0.01; Sc 0.10 0.22 0.02; Al 0.12 5.65 0.03; Al 1.59 8.48 0.05; Al 4.88 8.39 0.11; N 3.24 11.12 16.98; N 4.73 8.36 17.00; N 6.32 10.95 17.12; N 2.91 5.64 17.17; Sc 4.84 6.31 17.50; Al 3.19 9.31 17.50; Al 6.33 9.14 17.57; Al 6.00 3.33 17.58; Al 1.42 6.69 17.59; Sc 1.58 0.98 17.68; Al 4.87 0.67 17.75; Al 2.60 3.97 17.89; N 4.71 6.43 19.70; V 4.42 8.35 19.74; V 1.79 8.69 19.80; N 1.56 10.64 19.82; V 2.78 5.94 19.83; V 5.00 4.50 19.90; V 0.25 6.58 19.93; V 6.04 10.39 19.96; V 5.37 1.93 19.99; V 3.46 10.96 19.99; V 0.89 3.93 20.05; V 3.19 2.78 20.17; V 1.26 1.29 20.40"}}, "notes_on_the_results": {"doubts": ["In this stack, the bottom face reacted in the search and isn't abrupt, as the electrode took 3 of the film's N in each cell, against 8 of its cations in a plane.", "In this stack, the top face reacted in the search and isn't abrupt, as the electrode took 2 of the film's N in each cell, against 8 of its cations in a plane."]}, "run_times": ["r²SCAN+rVV10 relaxation of the film's bulk crystal in VASP (16 atoms): 2,029 s on 32 vCPUs (AMD EPYC).", "r²SCAN+rVV10, PBEsol, LDA, RPBE, TASK band edges of the film's bulk crystal in VASP (16 atoms): 119 s on 32 vCPUs (AMD EPYC).", "HSE06 band edges of the film's bulk crystal in VASP (16 atoms): 1,373 s on 32 vCPUs (AMD EPYC).", "r²SCAN+rVV10 Berry phases and PBEsol optical permittivity of the film's bulk crystal in VASP (16 atoms): 1,141 s on 32 vCPUs (AMD EPYC).", "r²SCAN+rVV10 relaxation of an electrode's bulk crystal in VASP (2 atoms): 310 s on 16 vCPUs (AMD EPYC).", "search for an interface's structure with the learned potential PET-MAD, 2 runs (119 atoms): 408 to 546 s each on 32 vCPUs (AMD EPYC, Intel Xeon).", "first relaxation of a capacitor with the learned potential PET-MAD, 8 runs (151 to 183 atoms): 15 to 23 s each on 8 vCPUs (AMD EPYC).", "r²SCAN+rVV10 relaxation of a capacitor in VASP, with steps from PET-MAD, 8 runs (151 to 183 atoms): 2,338 to 6,480 s each on 32 vCPUs (AMD EPYC, Intel Xeon).", "r²SCAN+rVV10 single point of a capacitor in VASP, with Bader charges by critic2 (183 atoms): 1,772 s on 32 vCPUs (AMD EPYC).", "PBEsol, LDA, RPBE single points of a capacitor in VASP (183 atoms): 2,021 s on 32 vCPUs (AMD EPYC).", "PBEsol single point of a capacitor in VASP (183 atoms): 1,315 s on 32 vCPUs (AMD EPYC).", "r²SCAN+rVV10 single point of a capacitor with spin in VASP (183 atoms): 5,922 s on 32 vCPUs (AMD EPYC).", "single points of a capacitor in VASP, with no result: 3,672 s on 32 vCPUs (AMD EPYC).", "r²SCAN+rVV10 band edges and Berry phase of a crystal that repeats the film's middle in VASP (16 atoms): 109 s on 32 vCPUs (AMD EPYC)."]}